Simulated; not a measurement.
{"material": "amorphous Al₀.₅Hf₀.₅O₁.₅N₀.₁₇ on GaP", "family": "amorphous insulators on silicon, germanium and other cubic channels", "design": {"channel": "GaP", "host": "Hf", "guest": "Al", "share": 0.5, "nitrogen": 0.1}, "what": "one periodic stack of amorphous Al₀.₅Hf₀.₅O₁.₅N₀.₁₇ and GaP(001), with two interfaces", "formula": "Al24Ga48Hf24N10O81P40", "method": "A stack is periodic, with two abrupt interfaces on GaP(001), and has no native oxide, interlayer, hydrogen or fixed charge. Both of the channel's faces end in Ga. The insulator has just enough extra anions to take the electrons of the faces' cut bonds. The insulator was melted and quenched between the faces by the learned potential PET-MAD, with every mass set to 25 u, under restraints that keep the channel whole, its back bonds free of anions, the anions apart and the film unpolarised. Then r²SCAN relaxed it for up to about eight steps at one k-point, with the channel's inner planes held, and lined up the two sides by the potentials at their atoms. The insulator's edges are medians over 6 cells of the glass alone, which PET-MAD quenched and r²SCAN relaxed. They are from PBE0 with 1/ε∞ of exact exchange, in one snapshot of PET-MAD's zero-point and 300 K vibrations. The channel's edges are HSE06's at r²SCAN's lattice, with the valence edge raised as spin–orbit coupling raises r²SCAN's. The code is our DFT code, but for the channel's lattice and spin–orbit shift and the glass's ε∞, which are VASP's.", "check_against_measurements": {"summary": "This method failed its check, against internal photoemission from one group on 12 channels and photoemission from seven groups on silicon. Between channels, a change in the insulator's conduction edge over the channel's valence edge was 0.68 eV off (root mean square), where 0.5 was allowed and predicting no change gives 0.70. A change of insulator was 0.69 eV off for electrons, against 0.64, and 0.87 for holes, against 0.92. Without silica, both were about twice as far off as predicting no change. Against internal photoemission, the conduction edges of insulators other than silica lay 0.5 eV too low on silicon, on average, and 0.5 eV too high on germanium. Barriers for holes were 0.7 eV too high on average, and Al₂O₃'s and HfO₂'s on silicon 0.9 to 2.3 eV too high. Nine of the alloy channels weren't compared, SiGe among them. The channel's gap, which the barrier for electrons subtracts, is unchecked, as are the density, the permittivity and the bonds.", "properties": {}}, "caveats": ["The potential feels no long-range field, and it sets where the ions near the interface end up, and so the interface's dipole. Melting eight pairs again in r²SCAN moved their mean barriers by up to 0.7 eV, and the standard errors leave that out.", "A stack has a gap if r²SCAN gives it over 0.3 eV at its one k-point. The others are averaged in, and the mean is unsound if they are the majority.", "By our own rule, a cell is partly crystallised if its cations' strongest Bragg peak is over half a perfect crystal's. Glassy ones have 0.15 to 0.4 of it, and some lie between.", "The hybrid's gaps of these glasses can miss those of real films by about 2 eV either way. Silica's is 9.9 eV against a measured 8.9 (Afanas'ev and Stesmans, 2000)."], "against_photoemission": "This very pair wasn't compared. In the check's Al₂O₃ on GaP, the insulator's conduction edge over the channel's valence edge is 0.21 eV below one group's measured value, and the barrier for holes is 1.27 eV above what follows from that group's gap of the insulator. Nitrogen moves the valence edge, and this design may miss by another amount.", "this_stack": {"electron_barrier_ev": 1.697, "hole_barrier_ev": 1.812, "r2scan_gap_at_one_k_point_ev": 1.959}, "mean_of_all_stacks": {"electron_barrier_ev": 1.646, "hole_barrier_ev": 1.864, "percent_with_a_gap": 100.0}, "partly_crystallised": false, "strongest_bragg_peak_of_the_cations": 0.212, "mean_atom_of_the_channel_faces": {"bonds_to_insulator_anions": 2.125, "bonds_to_insulator_cations": 0.062, "bonds_along_the_face": 0.0, "share_with_under_four_bonds": 0.062}, "largest_force_left_ev_angstrom": 0.696, "quench_ps": 13.8, "structure_from_learned_potential": {"lattice_angstrom": [[10.9, 0.0, 0.0], [0.0, 10.9, 0.0], [0.0, 0.0, 30.51]], "sites_fractional": [["Ga", 0.0186, 0.0026, 0.4492], ["Ga", 0.2459, 0.2248, 0.4526], ["Ga", 0.0153, 0.5124, 0.4518], ["Ga", 0.2611, 0.7324, 0.457], ["Ga", 0.4744, 0.9817, 0.4569], ["Ga", 0.7659, 0.2735, 0.4372], ["Ga", 0.5135, 0.4998, 0.4395], ["Ga", 0.7438, 0.7366, 0.4391], ["P", 0.1335, 0.3721, 0.4085], ["P", 0.3741, 0.1137, 0.4048], ["P", 0.1338, 0.8676, 0.4065], ["P", 0.3717, 0.6219, 0.4033], ["P", 0.6235, 0.3708, 0.3945], ["P", 0.8794, 0.1187, 0.4043], ["P", 0.6195, 0.883, 0.406], ["P", 0.8865, 0.6241, 0.4009], ["Ga", 0.0049, 0.2522, 0.3599], ["Ga", 0.2478, 0.9955, 0.3586], ["Ga", 0.005, 0.755, 0.3583], ["Ga", 0.2476, 0.4966, 0.359], ["Ga", 0.4923, 0.2407, 0.3566], ["Ga", 0.7479, 1.0, 0.3586], ["Ga", 0.4997, 0.7517, 0.3592], ["Ga", 0.7556, 0.5051, 0.3557], ["P", 0.125, 0.125, 0.3126], ["P", 0.375, 0.375, 0.3126], ["P", 0.125, 0.625, 0.3126], ["P", 0.375, 0.875, 0.3126], ["P", 0.625, 0.125, 0.3126], ["P", 0.875, 0.375, 0.3126], ["P", 0.625, 0.625, 0.3126], ["P", 0.875, 0.875, 0.3126], ["Ga", 0.0, 0.0, 0.2679], ["Ga", 0.25, 0.25, 0.2679], ["Ga", 0.0, 0.5, 0.2679], ["Ga", 0.25, 0.75, 0.2679], ["Ga", 0.5, 0.0, 0.2679], ["Ga", 0.75, 0.25, 0.2679], ["Ga", 0.5, 0.5, 0.2679], ["Ga", 0.75, 0.75, 0.2679], ["P", 0.125, 0.375, 0.2233], ["P", 0.375, 0.125, 0.2233], ["P", 0.125, 0.875, 0.2233], ["P", 0.375, 0.625, 0.2233], ["P", 0.625, 0.375, 0.2233], ["P", 0.875, 0.125, 0.2233], ["P", 0.625, 0.875, 0.2233], ["P", 0.875, 0.625, 0.2233], ["Ga", 0.0, 0.25, 0.1786], ["Ga", 0.25, 0.0, 0.1786], ["Ga", 0.0, 0.75, 0.1786], ["Ga", 0.25, 0.5, 0.1786], ["Ga", 0.5, 0.25, 0.1786], ["Ga", 0.75, 0.0, 0.1786], ["Ga", 0.5, 0.75, 0.1786], ["Ga", 0.75, 0.5, 0.1786], ["P", 0.125, 0.125, 0.134], ["P", 0.375, 0.375, 0.134], ["P", 0.125, 0.625, 0.134], ["P", 0.375, 0.875, 0.134], ["P", 0.625, 0.125, 0.134], ["P", 0.875, 0.375, 0.134], ["P", 0.625, 0.625, 0.134], ["P", 0.875, 0.875, 0.134], ["Ga", 0.0048, 0.9979, 0.0912], ["Ga", 0.2522, 0.2553, 0.0881], ["Ga", 0.9983, 0.4963, 0.0852], ["Ga", 0.2515, 0.7475, 0.0896], ["Ga", 0.504, 0.9978, 0.0928], ["Ga", 0.756, 0.2514, 0.087], ["Ga", 0.5004, 0.4993, 0.0851], ["Ga", 0.7532, 0.7402, 0.0889], ["P", 0.1392, 0.3866, 0.0388], ["P", 0.3834, 0.1197, 0.0483], ["P", 0.1235, 0.8715, 0.0471], ["P", 0.3717, 0.6327, 0.0394], ["P", 0.6325, 0.3735, 0.0376], ["P", 0.8919, 0.1231, 0.0437], ["P", 0.6298, 0.875, 0.0497], ["P", 0.8618, 0.6147, 0.0381], ["Ga", 0.0481, 0.2212, 0.0027], ["Ga", 0.2607, 0.9902, 0.0064], ["Ga", 0.9918, 0.7525, 0.0019], ["Ga", 0.2194, 0.5642, 0.9878], ["Ga", 0.5346, 0.2072, 0.004], ["Ga", 0.7734, 0.9777, 0.0067], ["Ga", 0.4879, 0.7832, 0.0028], ["Ga", 0.7392, 0.4916, 0.9807], ["N", 0.0185, 0.828, 0.8838], ["O", 0.7504, 0.9134, 0.5684], ["Al", 0.8796, 0.139, 0.876], ["O", 0.6476, 0.5219, 0.9246], ["Hf", 0.1031, 0.1355, 0.6386], ["Al", 0.3438, 0.1685, 0.6886], ["O", 0.5254, 0.4564, 0.4989], ["O", 0.4649, 0.8016, 0.8853], ["O", 0.4337, 0.4408, 0.7642], ["O", 0.2841, 0.9073, 0.7003], ["Al", 0.6134, 0.457, 0.5949], ["Al", 0.9965, 0.829, 0.6861], ["Al", 0.5917, 0.9481, 0.5492], ["O", 0.4522, 0.9695, 0.5803], ["O", 0.0329, 0.2594, 0.9436], ["Hf", 0.1234, 0.6734, 0.8984], ["O", 0.8375, 0.0494, 0.8287], ["Hf", 0.4209, 0.7813, 0.8192], ["Hf", 0.1329, 0.6179, 0.542], ["Al", 0.0706, 0.8315, 0.5979], ["N", 0.096, 0.322, 0.6747], ["Hf", 0.5134, 0.3095, 0.8007], ["O", 0.8211, 0.0232, 0.9157], ["Al", 0.9381, 0.0462, 0.7826], ["Al", 0.1685, 0.9773, 0.7354], ["Al", 0.5982, 0.1248, 0.7202], ["O", 0.0474, 0.0891, 0.8803], ["Hf", 0.0402, 0.111, 0.5407], ["N", 0.9126, 0.687, 0.7069], ["O", 0.7268, 0.0496, 0.7073], ["N", 0.6174, 0.5038, 0.6542], ["O", 0.7943, 0.7042, 0.7967], ["Hf", 0.2318, 0.4497, 0.6535], ["Al", 0.9712, 0.3791, 0.9132], ["O", 0.6217, 0.6248, 0.4546], ["O", 0.3541, 0.8775, 0.4822], ["O", 0.8855, 0.8968, 0.7695], ["O", 0.2457, 0.7729, 0.86], ["Al", 0.9392, 0.3408, 0.6521], ["O", 0.2765, 0.1124, 0.7397], ["O", 0.8965, 0.168, 0.748], ["O", 0.1816, 0.3582, 0.7731], ["O", 0.5968, 0.8588, 0.6366], ["Hf", 0.419, 0.2042, 0.8934], ["O", 0.3307, 0.6899, 0.7681], ["O", 0.5588, 0.0556, 0.5055], ["Hf", 0.9649, 0.719, 0.7672], ["Hf", 0.2586, 0.5137, 0.7854], ["Al", 0.857, 0.6042, 0.5901], ["O", 0.0474, 0.9942, 0.5948], ["O", 0.5237, 0.1294, 0.7722], ["O", 0.2766, 0.5356, 0.9319], ["O", 0.0395, 0.0121, 0.6982], ["O", 0.3771, 0.8975, 0.972], ["Hf", 0.6187, 0.6227, 0.5208], ["Al", 0.8742, 0.0643, 0.6885], ["O", 0.3768, 0.5721, 0.6735], ["Al", 0.2318, 0.4338, 0.8908], ["O", 0.1192, 0.1243, 0.4794], ["Hf", 0.7469, 0.8717, 0.8166], ["O", 0.8533, 0.3892, 0.6971], ["N", 0.7457, 0.5113, 0.5563], ["O", 0.2781, 0.0261, 0.8989], ["O", 0.7587, 0.6898, 0.628], ["Al", 0.3715, 0.0837, 0.7862], ["O", 0.4571, 0.7767, 0.6923], ["O", 0.4829, 0.0828, 0.6842], ["O", 0.903, 0.2196, 0.5453], ["O", 0.2744, 0.0801, 0.6467], ["O", 0.8742, 0.8591, 0.9733], ["Hf", 0.2766, 0.7248, 0.7039], ["O", 0.0732, 0.5978, 0.8025], ["O", 0.656, 0.0888, 0.981], ["O", 0.188, 0.5243, 0.5958], ["O", 0.0957, 0.0086, 0.7917], ["O", 0.129, 0.2163, 0.5827], ["O", 0.1698, 0.5369, 0.7129], ["O", 0.9032, 0.4843, 0.6265], ["O", 0.3275, 0.9416, 0.8087], ["O", 0.8727, 0.9116, 0.6576], ["Al", 0.9762, 0.4768, 0.8297], ["O", 0.5238, 0.3374, 0.8682], ["O", 0.9505, 0.4141, 0.7739], ["Hf", 0.5231, 0.6771, 0.6397], ["O", 0.1138, 0.7824, 0.6503], ["O", 0.0066, 0.4846, 0.5197], ["O", 0.5769, 0.6322, 0.8337], ["N", 0.0681, 0.4871, 0.8833], ["O", 0.6174, 0.2901, 0.7244], ["O", 0.9546, 0.9545, 0.5057], ["O", 0.7517, 0.8084, 0.882], ["Al", 0.1472, 0.1524, 0.9204], ["O", 0.5517, 0.7949, 0.5329], ["Hf", 0.3639, 0.8096, 0.5483], ["O", 0.7031, 0.2728, 0.4942], ["O", 0.1606, 0.1003, 0.9763], ["Hf", 0.4992, 0.4272, 0.6996], ["O", 0.5741, 0.8731, 0.8024], ["O", 0.1137, 0.6459, 0.4736], ["O", 0.9103, 0.1791, 0.648], ["Hf", 0.8508, 0.3785, 0.5224], ["N", 0.6892, 0.3703, 0.8095], ["O", 0.3082, 0.4903, 0.8449], ["Al", 0.4085, 0.9288, 0.9156], ["O", 0.3121, 0.6549, 0.5163], ["O", 0.4698, 0.2466, 0.9522], ["O", 0.708, 0.5275, 0.7441], ["O", 0.8229, 0.5258, 0.8478], ["O", 0.2472, 0.2749, 0.9028], ["O", 0.5609, 0.315, 0.5766], ["O", 0.7764, 0.7425, 0.4996], ["Hf", 0.5273, 0.2699, 0.5165], ["Al", 0.881, 0.8726, 0.9142], ["Al", 0.67, 0.0847, 0.9241], ["Hf", 0.1518, 0.9405, 0.8532], ["Hf", 0.7155, 0.3858, 0.879], ["O", 0.181, 0.8063, 0.5576], ["O", 0.8368, 0.4116, 0.9409], ["O", 0.358, 0.256, 0.4952], ["Hf", 0.4206, 0.9331, 0.6489], ["O", 0.5242, 0.0403, 0.903], ["O", 0.1088, 0.8125, 0.7374], ["O", 0.8765, 0.393, 0.458], ["O", 0.5217, 0.5885, 0.5791], ["O", 0.5891, 0.7459, 0.9584], ["Al", 0.7533, 0.855, 0.6248], ["N", 0.3685, 0.3261, 0.673], ["O", 0.3736, 0.1957, 0.8273], ["Hf", 0.7903, 0.5613, 0.6844], ["N", 0.1011, 0.6749, 0.9646], ["O", 0.7205, 0.2069, 0.893], ["O", 0.9086, 0.3038, 0.8654], ["Al", 0.8682, 0.8362, 0.5327], ["Hf", 0.614, 0.6896, 0.8988], ["Al", 0.0779, 0.393, 0.732], ["O", 0.3699, 0.7689, 0.6147], ["Hf", 0.7932, 0.3259, 0.7554], ["Al", 0.7068, 0.5622, 0.8031], ["N", 0.9594, 0.7266, 0.5687]]}, "structure_after_r2scan": {"lattice_angstrom": [[10.9, 0.0, 0.0], [0.0, 10.9, 0.0], [0.0, 0.0, 30.51]], "sites_fractional": [["Ga", 0.0146, 0.006, 0.4483], ["Ga", 0.2407, 0.2277, 0.4519], ["Ga", 0.0096, 0.5151, 0.4522], ["Ga", 0.2572, 0.7365, 0.4572], ["Ga", 0.4703, 0.9872, 0.4563], ["Ga", 0.762, 0.2749, 0.4377], ["Ga", 0.5091, 0.5016, 0.4393], ["Ga", 0.7379, 0.7389, 0.4388], ["P", 0.1296, 0.3751, 0.4082], ["P", 0.3703, 0.1168, 0.4041], ["P", 0.1311, 0.8696, 0.4063], ["P", 0.3681, 0.6243, 0.4033], ["P", 0.6203, 0.3721, 0.3945], ["P", 0.8761, 0.1212, 0.404], ["P", 0.6158, 0.8856, 0.4056], ["P", 0.8824, 0.6265, 0.401], ["Ga", 0.0036, 0.2528, 0.36], ["Ga", 0.2468, 0.9953, 0.3584], ["Ga", 0.004, 0.7549, 0.3582], ["Ga", 0.2467, 0.4967, 0.3589], ["Ga", 0.4913, 0.2407, 0.3565], ["Ga", 0.7469, 0.9999, 0.3585], ["Ga", 0.4987, 0.7513, 0.3593], ["Ga", 0.7542, 0.5044, 0.3561], ["P", 0.125, 0.125, 0.3126], ["P", 0.375, 0.375, 0.3126], ["P", 0.125, 0.625, 0.3126], ["P", 0.375, 0.875, 0.3126], ["P", 0.625, 0.125, 0.3126], ["P", 0.875, 0.375, 0.3126], ["P", 0.625, 0.625, 0.3126], ["P", 0.875, 0.875, 0.3126], ["Ga", 0.0, 0.0, 0.2679], ["Ga", 0.25, 0.25, 0.2679], ["Ga", 0.0, 0.5, 0.2679], ["Ga", 0.25, 0.75, 0.2679], ["Ga", 0.5, 0.0, 0.2679], ["Ga", 0.75, 0.25, 0.2679], ["Ga", 0.5, 0.5, 0.2679], ["Ga", 0.75, 0.75, 0.2679], ["P", 0.125, 0.375, 0.2233], ["P", 0.375, 0.125, 0.2233], ["P", 0.125, 0.875, 0.2233], ["P", 0.375, 0.625, 0.2233], ["P", 0.625, 0.375, 0.2233], ["P", 0.875, 0.125, 0.2233], ["P", 0.625, 0.875, 0.2233], ["P", 0.875, 0.625, 0.2233], ["Ga", 0.0, 0.25, 0.1786], ["Ga", 0.25, 0.0, 0.1786], ["Ga", 0.0, 0.75, 0.1786], ["Ga", 0.25, 0.5, 0.1786], ["Ga", 0.5, 0.25, 0.1786], ["Ga", 0.75, 0.0, 0.1786], ["Ga", 0.5, 0.75, 0.1786], ["Ga", 0.75, 0.5, 0.1786], ["P", 0.125, 0.125, 0.134], ["P", 0.375, 0.375, 0.134], ["P", 0.125, 0.625, 0.134], ["P", 0.375, 0.875, 0.134], ["P", 0.625, 0.125, 0.134], ["P", 0.875, 0.375, 0.134], ["P", 0.625, 0.625, 0.134], ["P", 0.875, 0.875, 0.134], ["Ga", 0.0017, 0.0007, 0.0912], ["Ga", 0.249, 0.2587, 0.088], ["Ga", 0.9972, 0.4983, 0.0846], ["Ga", 0.2495, 0.7488, 0.0884], ["Ga", 0.501, 0.0, 0.0931], ["Ga", 0.7541, 0.2535, 0.0872], ["Ga", 0.4984, 0.501, 0.0849], ["Ga", 0.7511, 0.7429, 0.089], ["P", 0.1388, 0.3922, 0.0371], ["P", 0.3789, 0.1219, 0.0491], ["P", 0.1191, 0.8748, 0.0464], ["P", 0.3703, 0.6365, 0.0363], ["P", 0.6311, 0.3779, 0.038], ["P", 0.8882, 0.1261, 0.0436], ["P", 0.627, 0.8785, 0.0497], ["P", 0.8595, 0.6209, 0.037], ["Ga", 0.0415, 0.228, 0.0026], ["Ga", 0.2522, 0.9985, 0.0062], ["Ga", 0.9874, 0.761, 0.9999], ["Ga", 0.2202, 0.5754, 0.9818], ["Ga", 0.5313, 0.2107, 0.0061], ["Ga", 0.7681, 0.9826, 0.0061], ["Ga", 0.482, 0.7957, 0.0019], ["Ga", 0.7314, 0.5039, 0.9812], ["N", 0.0092, 0.8407, 0.881], ["O", 0.7428, 0.9238, 0.5668], ["Al", 0.8681, 0.1563, 0.8748], ["O", 0.6368, 0.5436, 0.9259], ["Hf", 0.0949, 0.1492, 0.636], ["Al", 0.3346, 0.1826, 0.6883], ["O", 0.5156, 0.4634, 0.4991], ["O", 0.4506, 0.816, 0.8835], ["O", 0.4083, 0.4623, 0.7583], ["O", 0.2759, 0.9234, 0.6992], ["Al", 0.605, 0.4687, 0.5953], ["Al", 0.987, 0.8494, 0.6856], ["Al", 0.5828, 0.9572, 0.5487], ["O", 0.4412, 0.9841, 0.5785], ["O", 0.0185, 0.2672, 0.9434], ["Hf", 0.1148, 0.6855, 0.8954], ["O", 0.8269, 0.0771, 0.8251], ["Hf", 0.4097, 0.7984, 0.817], ["Hf", 0.1236, 0.6272, 0.5417], ["Al", 0.0598, 0.8432, 0.5964], ["N", 0.0855, 0.3271, 0.6723], ["Hf", 0.461, 0.3578, 0.81], ["O", 0.8126, 0.0376, 0.9129], ["Al", 0.9332, 0.0698, 0.7806], ["Al", 0.1603, 0.9914, 0.7345], ["Al", 0.5877, 0.1519, 0.7206], ["O", 0.0374, 0.1036, 0.8785], ["Hf", 0.029, 0.1175, 0.5389], ["N", 0.8984, 0.7087, 0.7062], ["O", 0.7295, 0.0862, 0.7186], ["N", 0.6145, 0.5213, 0.6542], ["O", 0.7793, 0.7256, 0.7956], ["Hf", 0.2153, 0.4641, 0.6555], ["Al", 0.9608, 0.3908, 0.9138], ["O", 0.6154, 0.6282, 0.454], ["O", 0.3483, 0.8845, 0.4808], ["O", 0.8773, 0.919, 0.7683], ["O", 0.2344, 0.7844, 0.8556], ["Al", 0.9283, 0.3531, 0.6517], ["O", 0.2647, 0.1282, 0.739], ["O", 0.9247, 0.2024, 0.7462], ["O", 0.1501, 0.3705, 0.7642], ["O", 0.5892, 0.8786, 0.6342], ["Hf", 0.4078, 0.2142, 0.8977], ["O", 0.3185, 0.7054, 0.7674], ["O", 0.5531, 0.0632, 0.5044], ["Hf", 0.9516, 0.7388, 0.7664], ["Hf", 0.2229, 0.5263, 0.7756], ["Al", 0.8463, 0.6158, 0.5895], ["O", 0.0306, 0.0047, 0.5937], ["O", 0.5012, 0.1782, 0.7695], ["O", 0.2712, 0.552, 0.9236], ["O", 0.0291, 0.0263, 0.6966], ["O", 0.3665, 0.9062, 0.9718], ["Hf", 0.6076, 0.6319, 0.5205], ["Al", 0.8633, 0.08, 0.6867], ["O", 0.3762, 0.5879, 0.6695], ["Al", 0.2232, 0.4416, 0.8851], ["O", 0.1131, 0.1283, 0.4781], ["Hf", 0.7365, 0.8956, 0.8144], ["O", 0.8676, 0.4052, 0.7026], ["N", 0.7363, 0.5223, 0.5559], ["O", 0.2673, 0.0355, 0.8991], ["O", 0.7506, 0.7048, 0.6273], ["Al", 0.3611, 0.1082, 0.786], ["O", 0.4549, 0.7941, 0.6912], ["O", 0.4773, 0.098, 0.6841], ["O", 0.8947, 0.2297, 0.5448], ["O", 0.2657, 0.0959, 0.6457], ["O", 0.8681, 0.8681, 0.9709], ["Hf", 0.2753, 0.7403, 0.7022], ["O", 0.0531, 0.6067, 0.8005], ["O", 0.6521, 0.0959, 0.9809], ["O", 0.1729, 0.5364, 0.5966], ["O", 0.0879, 0.0243, 0.7908], ["O", 0.1257, 0.2195, 0.5789], ["O", 0.1751, 0.5723, 0.7096], ["O", 0.8892, 0.4965, 0.6277], ["O", 0.3204, 0.9622, 0.8073], ["O", 0.8543, 0.9308, 0.6586], ["Al", 0.9543, 0.4886, 0.8314], ["O", 0.5021, 0.3598, 0.876], ["O", 0.9186, 0.414, 0.7816], ["Hf", 0.519, 0.6922, 0.6384], ["O", 0.1003, 0.8004, 0.6492], ["O", 0.9954, 0.4945, 0.5198], ["O", 0.5586, 0.6526, 0.8321], ["N", 0.0583, 0.497, 0.8812], ["O", 0.618, 0.312, 0.7137], ["O", 0.9461, 0.96, 0.5037], ["O", 0.7411, 0.8274, 0.8793], ["Al", 0.1353, 0.1629, 0.9202], ["O", 0.5415, 0.8046, 0.533], ["Hf", 0.3528, 0.8234, 0.5481], ["O", 0.6932, 0.2827, 0.4939], ["O", 0.152, 0.1086, 0.9757], ["Hf", 0.4852, 0.4427, 0.697], ["O", 0.5645, 0.895, 0.8004], ["O", 0.1105, 0.6474, 0.4727], ["O", 0.8946, 0.1944, 0.6463], ["Hf", 0.8406, 0.3873, 0.5221], ["N", 0.65, 0.3984, 0.8107], ["O", 0.3001, 0.4662, 0.8344], ["Al", 0.3987, 0.9394, 0.916], ["O", 0.3048, 0.6652, 0.5169], ["O", 0.4566, 0.2525, 0.9562], ["O", 0.7073, 0.5377, 0.7452], ["O", 0.803, 0.544, 0.8487], ["O", 0.2354, 0.2868, 0.9041], ["O", 0.5536, 0.3257, 0.5777], ["O", 0.7655, 0.7498, 0.4993], ["Hf", 0.5188, 0.2784, 0.5176], ["Al", 0.872, 0.8865, 0.9119], ["Al", 0.6613, 0.0957, 0.9238], ["Hf", 0.1437, 0.9557, 0.8516], ["Hf", 0.6967, 0.4023, 0.8806], ["O", 0.17, 0.8191, 0.5561], ["O", 0.8252, 0.4266, 0.9401], ["O", 0.3524, 0.2618, 0.4939], ["Hf", 0.413, 0.9494, 0.6478], ["O", 0.5138, 0.0516, 0.9042], ["O", 0.097, 0.8296, 0.7369], ["O", 0.8732, 0.3943, 0.4577], ["O", 0.5129, 0.5991, 0.5791], ["O", 0.582, 0.7785, 0.9551], ["Al", 0.745, 0.8689, 0.6232], ["N", 0.355, 0.3407, 0.6716], ["O", 0.3575, 0.2097, 0.8306], ["Hf", 0.7885, 0.5732, 0.684], ["N", 0.097, 0.6853, 0.9618], ["O", 0.7033, 0.2218, 0.8929], ["O", 0.8916, 0.3209, 0.8662], ["Al", 0.8585, 0.8448, 0.5313], ["Hf", 0.6036, 0.7099, 0.8976], ["Al", 0.0168, 0.3435, 0.7348], ["O", 0.361, 0.7851, 0.6146], ["Hf", 0.7568, 0.3506, 0.7581], ["Al", 0.6911, 0.5828, 0.8041], ["N", 0.9501, 0.7361, 0.5674]]}, "definitions": "The barrier for holes is the channel's valence edge less the insulator's, and that for electrons is the insulator's conduction edge less the channel's. By our own rule, the glass's valence edge passes over one filled level for every 20 anions, which in oxides usually puts it 0.2 to 0.7 eV under the highest, and with nitrogen can put it further. Its conduction edge passes over up to as many empty levels that are spread over fewer than ten atoms.", "run_times": ["r²SCAN and HSE06 on the channel's crystal in our DFT code (8 atoms): 15 s on 16 vCPUs (AMD EPYC).", "melt, quench and vibrations of the glass with PET-MAD, 6 runs (112 atoms): 1,191 to 1,265 s each on 4 vCPUs (Intel Xeon).", "r²SCAN relaxation of the glass in our DFT code, 6 runs (112 atoms): 150 to 450 s each on 16 vCPUs (AMD EPYC).", "levels of the glass in our DFT code, once with HSE06 and twice with dielectric-dependent PBE0, 6 runs (112 atoms): 351 to 1,227 s each on 16 vCPUs (AMD EPYC, Intel Xeon).", "melt and quench of the insulator on the channel with PET-MAD, 10 runs (227 atoms): 668 to 1,456 s each on 16 vCPUs (AMD EPYC, Intel Xeon).", "r²SCAN relaxation of the stack in our DFT code, 10 runs (227 atoms): 194 to 784 s each on 16 vCPUs (AMD EPYC, Intel Xeon)."]}